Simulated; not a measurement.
{"formula": "NiMn2N2", "space_group": "C2/m", "property": "Bader charges", "method": {"name": "r²SCAN, with Bader's analysis of the density", "program": "our DFT code", "known_error": "In our tests on over 100 crystals, our DFT code's and VASP's mean charges of an element differed by 0.01 e in the median, and by about 0.3 e at most, in perchlorates, where our DFT code's match a calculation with all the electrons."}, "notes": ["Sites are numbered by element in the order of the structure's list, and are given only where an element's atoms differ by 0.05 e or more.", "A Bader charge is not an oxidation state: in a salt it's usually smaller, and in an alloy it also counts how the atoms share the space.", "Our own script averages the atoms' charges, and gives any maximum of the density on a bond between two like atoms of a non-metal or metalloid to those atoms.", "Electrons between the atoms, as in an electride, count as an atom's unless the density has a maximum there.", "The remaining notes are on the crystal's structure and ground state.", "r²SCAN can give a metal moments that are too large, or that the real one lacks, and can choose the wrong order."], "caution": "The crystal's structure or ground state is in some doubt; see the notes after the results.", "values": {"mean_charges_e": {"Ni": 0.51, "Mn": 1.17, "N": -1.43}, "charges_of_unlike_sites_e": {"Mn1": 1.24, "Mn2": 1.11, "N1": -1.4, "N2": -1.46}, "mean_basin_volumes_Å3": {"Ni": 12.1, "Mn": 10.6, "N": 10.8}}, "structure": {"cell": {"a": 11.035, "b": 3.061, "c": 7.37, "beta": 118.35}, "sites": [["Ni", "4i", 0.1254, 0, 0.0969], ["Mn", "4i", 0.1358, 0, 0.4632], ["Mn", "4i", 0.3876, 0, 0.2158], ["N", "4i", 0.0193, 0, 0.8153], ["N", "4i", 0.2794, 0, 0.3587]], "relaxed_in": "r²SCAN", "starting_structure": "a calculated one from the Alexandria database"}, "ground_state": {"method": "r²SCAN", "program": "our DFT code", "energy_above_hull_meV_per_atom": 178, "magnetic_order": "antiferromagnetic"}, "repeats": [{"of": "Bader's analysis", "report": ["The program critic2 divided VASP's r²SCAN density of our DFT code's structure among the atoms by Bader's method.", "Bader charges, in e, as each element's mean: Ni +0.50, Mn +1.17 and N −1.42.", "Where an element's atoms differ, their charges by site are: Mn1 +1.24, Mn2 +1.09, N1 −1.39 and N2 −1.44."]}], "notes_on_the_results": {"notes": ["The remaining notes are on the crystal's structure and ground state.", "The crystal lies 178 meV per atom above another structure of this formula, one from the Materials Project in space group I4/mmm."]}, "run_times": {"this_property": ["Our DFT code, r²SCAN single point with Bader charges (20 atoms, 432 k-points, spin-polarised): 2.8 min on 16 vCPUs (Intel Xeon)."]}}